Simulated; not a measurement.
{"formula": "Na4CeNp3S8", "space_group": "R-3m", "property": "magnetic ground state among collinear orders", "method": {"name": "r²SCAN", "program": "dft", "known_error": "On compounds of Ce, Yb and the actinides in our tests, it told rightly whether a magnet has a net moment or is an antiferromagnet in 29 of 41, and gave moments to 30 of 43 that have no magnetic order."}, "notes": ["The moments are spins alone, and a site's is that within a sphere whose radius is about 0.4 of its atom's shortest bond.", "A label such as S1 counts that element's sites, in the structure's order.", "The values with spin–orbit coupling rest on a further run, with no atom moved and the spins started along c. All the others leave it out. A small change in Ce's spin doesn't show that the coupling matters little.", "r²SCAN leaves the 4f electron of trivalent Ce at the Fermi level, which can make an insulator a metal. A partly filled 4f shell has several states in r²SCAN, and a calculation can end in one that is up to 0.1 eV per atom above the lowest.", "A partly filled 5f shell has several states in r²SCAN, and a calculation can end in one that is up to 0.1 eV per atom above the lowest, with another gap and another ranking of the magnetic orders.", "The moments on neptunium are the spins alone, without the orbital moment, which opposes the spin and is usually as large or larger. The real moments on neptunium, and their order, may be quite different, or they may vanish.", "r²SCAN puts the filled 5f levels of neptunium too high and the empty ones too low, so the real gap may be much wider than r²SCAN's.", "With spin–orbit coupling a gap in r²SCAN is usually too narrow, so it needn't be nearer the real one than the gap without.", "The moment on Ce is the spin alone, without the orbital moment, which opposes the spin and is usually larger."], "caution": "Some of these results are doubtful; see the notes after them.", "structure": {"cell": {"a": 8.243, "c": 19.806}, "sites": [["Na", "3a", 0, 0, 0], ["Na", "9e", 0.5, 0, 0], ["Ce", "3b", 0, 0, 0.5], ["Np", "9d", 0.5, 0, 0.5], ["S", "6c", 0, 0, 0.2437], ["S", "18h", 0.1651, 0.8349, 0.0888]], "relaxed_in": "r²SCAN", "starting_structure": "a calculated one from the Alexandria database"}, "values": {"magnetic_order": "ferromagnetic", "kind_of_order_is_decided_in_this_method": true, "net_moment_μB_per_formula_unit": 13.0, "magnetisation_T": 0.39, "site_moments_μB": {"Ce": 1.04, "Np": 3.65, "S1": -0.04}, "with_spin_orbit": {"sizes_of_spin_moments_μB": {"Ce": 0.99, "Np": 3.52}, "net_spin_moment_μB_per_formula_unit": 12.61}, "without_it_on_the_same_k_points": {"sizes_of_spin_moments_μB": {"Ce": 1.04, "Np": 3.65}, "net_spin_moment_μB_per_formula_unit": 13.0}, "list_of_orders": [{"order": "spins opposed in none of the Np–Np pairs at 4.11 Å, all at 7.04 Å, none at 7.12 Å and none of the Ce–Np pairs at 4.11 Å", "energy_meV_per_magnetic_atom": 0.0}, {"order": "parallel spins", "energy_meV_per_magnetic_atom": 0}, {"order": "spins opposed in none of the Np–Np pairs at 4.11 Å, all at 7.04 Å, none at 7.12 Å and all of the Ce–Np pairs at 4.11 Å", "energy_meV_per_magnetic_atom": 3.6}, {"order": "Ce opposed to Np (spins opposed in none of the Np–Np pairs at 4.11 Å, none at 7.04 Å, none at 7.12 Å and all of the Ce–Np pairs at 4.11 Å)", "energy_meV_per_magnetic_atom": 3.9}]}, "ground_state": {"method": "r²SCAN", "program": "dft", "energy_above_hull_meV_per_atom": 0}, "notes_on_the_results": {"notes": ["By their coarse meshes of k-points, the list's energies can be several meV off.", "This is the lowest state found from nine collinear starts. The list's distances and energies, per Ce or Np atom, are from rougher runs with fewer k-points, on the structure relaxed from parallel spins. With the two compared states relaxed and with the full k-points, the best other state, with Ce opposed to Np, lies 5.0 meV per Ce or Np atom higher. The list leaves out further states, from +11.8 up."]}}